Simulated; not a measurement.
{"formula": "Sr2BiVO6", "space_group": "Cmc2_1", "property": "electric field gradients and quadrupole couplings", "method": {"name": "r²SCAN", "program": "dft", "known_error": "In our tests on 74 crystals, 83 quadrupole couplings of various elements lay typically 10% from the measured ones, and within 25% four times in five, though small ones can be far off."}, "notes": ["The gradients are for atoms at rest. Vzz is the tensor's principal value of largest size. A coupling is the size of eQVzz/h, for the isotope's tabulated quadrupole moment Q (Stone, IAEA, INDC(NDS)-0833, 2021, and for Bi arXiv:2503.19488). A site's number counts its element's sites in the structure's order. The gradients are calculated with harder PAW data than usual, which can change the gradients at elements other than Bi by about a tenth.", "Spin–orbit coupling is left out, which can move the gradients at and beside Bi. In our tests it moved some heavy elements' by next to nothing, and Bi's in Bi₂Se₃ by over half.", "The remaining notes are on the crystal's structure and ground state.", "With spin–orbit coupling a gap in r²SCAN is usually too narrow, so it needn't be nearer the real one than the gap without."], "caution": "Some of these results are doubtful; see the notes after them.", "structure": {"cell": {"a": 9.411, "b": 12.299, "c": 5.716}, "sites": [["Sr", "8b", 0.1968, 0.1094, 0], ["Bi", "4a", 0, 0.4164, 0.0179], ["V", "4a", 0, 0.1846, 0.4513], ["O", "4a", 0, 0.0552, 0.336], ["O", "4a", 0, 0.1874, 0.7507], ["O", "8b", 0.1431, 0.4951, 0.7572], ["O", "8b", 0.1475, 0.2456, 0.3352]], "relaxed_in": "r²SCAN", "starting_structure": "a calculated one from the Open Quantum Materials Database"}, "values": {"sites": {"Sr": {"Vzz_1e21_V_per_m2": -5.28, "asymmetry": 0.88, "isotope": "87Sr", "quadrupole_coupling_size_MHz": 38.9, "highest_NQR_line_MHz": 6.06}, "Bi": {"Vzz_1e21_V_per_m2": -31.3, "asymmetry": 0.38, "Vzz_axis": "at 55° to its shortest bond (to O)", "isotope": "209Bi", "quadrupole_coupling_size_MHz": 319, "highest_NQR_line_MHz": 52.6}, "V": {"Vzz_1e21_V_per_m2": -3.07, "asymmetry": 0.51, "isotope": "51V", "quadrupole_coupling_size_MHz": 3.86, "highest_NQR_line_MHz": 0.804}, "O1": {"Vzz_1e21_V_per_m2": 0.81, "asymmetry": 0.21, "isotope": "17O", "quadrupole_coupling_size_MHz": 0.502, "highest_NQR_line_MHz": 0.149}, "O2": {"Vzz_1e21_V_per_m2": 1.46, "asymmetry": 0.36, "isotope": "17O", "quadrupole_coupling_size_MHz": 0.903, "highest_NQR_line_MHz": 0.264}, "O3": {"Vzz_1e21_V_per_m2": 5.45, "asymmetry": 0.86, "isotope": "17O", "quadrupole_coupling_size_MHz": 3.37, "highest_NQR_line_MHz": 0.912}, "O4": {"Vzz_1e21_V_per_m2": 1.35, "asymmetry": 0.63, "isotope": "17O", "quadrupole_coupling_size_MHz": 0.833, "highest_NQR_line_MHz": 0.234}}}, "ground_state": {"method": "r²SCAN", "program": "dft", "energy_above_hull_meV_per_atom": 0, "magnetic_order": "none"}, "notes_on_the_results": {"notes": ["By Löwdin's projections, Bi's p orbital along the axis of Vzz holds 0.68 electrons, and the two across it 0.51 each on average. These counts move charge from anions to cations, so they compare only between sites with like neighbours, and to about 0.03 electron. In our tests an imbalance of under 0.2 electron followed the gradient poorly.", "Where the asymmetry is near 1, Vzz's sign and axis say little.", "The remaining notes are on the crystal's structure and ground state.", "Without spin–orbit coupling, a wide gap in r²SCAN of an oxide of Bi is typically within about 10% of the measured edge of absorption."]}, "run_times": {"this_property": ["r²SCAN single point with electric field gradients (20 atoms, 120 k-points, 800 eV cutoff): 95 s on 4 vCPUs (AMD EPYC).", "r²SCAN single point (20 atoms, 120 k-points): 53 s on 4 vCPUs (AMD EPYC).", "Together these used 9.9 vCPU-minutes."]}}